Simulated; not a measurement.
{"formula": "ZnInGaSe4", "space_group": "I-4", "property": "piezoelectric response", "method": {"name": "r²SCAN+rVV10, from the Berry phases and stresses of strained cells, the Born charges and the vibrations at Γ, at 0 K, with the response to a field in r²SCAN", "program": "dft", "known_error": "In our tests of r²SCAN on three crystals like wurtzite, d₃₃ was 2 to 20% from the measured one, and a soft crystal's coefficients, or those whose electrons' and atoms' parts largely cancel, can be much further off."}, "notes": ["The coefficients are the independent ones of one domain, in Voigt's notation, with x along a and y in the plane of a and b. e is for a held strain, and d for a free crystal. Both change sign in the inverted crystal.", "The remaining notes are on the crystal's structure and ground state.", "The gap in r²SCAN+rVV10 is typically 20 to 30% too narrow, by our tests."], "caution": "Some of these results are doubtful; see the notes after them.", "values": {"largest_longitudinal_e_C_per_m2": 0.19, "largest_longitudinal_d_pC_per_N": 2.8, "largest_shear_d_pC_per_N": 5.2, "size_of_hydrostatic_d_pC_per_N": 0.0, "largest_longitudinal_g_mV_m_per_N": 31.2, "largest_thickness_coupling_k2_percent": 0.4, "largest_shear_thickness_coupling_k2_percent": 0.9, "largest_clamped_film_e31f_C_per_m2": 0.17, "largest_harvesting_figure_GPa": 0.31, "e_C_per_m2": {"e14": 0.15, "e15": 0.02, "e31": 0.0, "e36": 0.17}, "d_pC_per_N": {"d14": 5.1, "d15": 0.8, "d31": -0.3, "d36": 4.3}, "elastic_constants_GPa": {"C11": 63.7, "C12": 39.7, "C13": 31.5, "C33": 61.8, "C44": 30.1, "C66": 39.6, "C16": 1.4}}, "structure": {"cell": {"a": 5.556, "c": 11.401}, "sites": [["Zn", "2a", 0, 0, 0], ["In", "2c", 0, 0.5, 0.25], ["Ga", "2b", 0, 0, 0.5], ["Se", "8g", 0.2193, 0.2733, 0.6261]], "relaxed_in": "r²SCAN+rVV10", "starting_structure": "a calculated one, made by putting other elements into a structure from the Materials Project or the Crystallography Open Database and relaxing it with the learned potential PET-OMat"}, "ground_state": {"method": "r²SCAN+rVV10", "program": "dft", "energy_above_hull_meV_per_atom": 3, "magnetic_order": "none"}, "notes_on_the_results": {"notes": ["The longitudinal e is largest in size along (x, y, z) = (0.60, 0.55, 0.58), at +0.19 C/m². Of that, −0.62 comes from the electrons with the atoms held, and +0.81 from the atoms' shifts.", "A plate's most nearly longitudinal thickness vibration has a coupling k² of up to 0.4%, with the plate's normal along (x, y, z) = (0.59, 0.53, 0.61). Along it, the static permittivity with the cell held is 10.1, and the stiffness against stretching is 87 GPa. A shear thickness vibration's k² is up to 0.9%, with the normal along (x, y, z) = (0.76, 0.65, 0.00). Its motion is along (x, y, z) = (0.00, 0.00, 1.00), with an e of 0.16 C/m² in size and a stiffness at zero field of 30.1 GPa. The static permittivity along that normal is 9.9.", "In a film that its substrate holds in the plane, the transverse coefficient e₃₁,f, which is the charge on its faces for a stretch in the plane, is up to 0.17 C/m² in size, with the film's normal along c. With that normal, e₃₁,f is −0.17 C/m² for a stretch along (x, y, z) = (−0.71, 0.71, 0.00), against +0.17 for one across that. Of the −0.17, +0.56 comes from the electrons with the atoms held, and −0.73 from the atoms' shifts. The harvesting figure e₃₁,f²/ε is up to 0.31 GPa, with the normal along c, where the film's relative permittivity is 10.5.", "In size, the largest longitudinal d is 2.8 pC/N, along (x, y, z) = (0.60, 0.56, 0.58). The largest voltage coefficient g of a plate with electrodes on its faces, which is d over the free crystal's permittivity, both along its normal, is 31.2 mV m/N, along (x, y, z) = (0.60, 0.56, 0.57). The largest shear coefficient of any cut is 5.2 pC/N in size, with the field along (x, y, z) = (0.07, 1.00, 0.00), and the shear in the plane normal to the field. The crystal isn't polar, so an equal pressure on all sides gives no polarisation.", "The electrons' and the atoms' parts largely cancel, so e and the figures that follow from it are rough."]}, "run_times": {"this_property": ["r²SCAN+rVV10 finite-difference Γ-point phonons with their ground state (7 atoms, 75 k-points): 38 s on 16 vCPUs (AMD EPYC).", "r²SCAN DFPT permittivity and Born charges with their ground state (7 atoms, 75 k-points, 6×6×6 k-mesh for the density and further k-points of its own for the field's response): 24 s on 16 vCPUs (AMD EPYC).", "r²SCAN+rVV10 single point with Berry-phase polarisation, 3 runs (7 atoms, 6×6×6 k-mesh): 21 to 68 s each on 4 vCPUs (Intel Xeon), summing to 2.1 min.", "r²SCAN+rVV10 single point with Berry-phase polarisation, 2 runs (7 atoms, 6×6×6 k-mesh): 16 to 18 s each on 16 vCPUs (Intel Xeon).", "Together these used 34 vCPU-minutes."]}}